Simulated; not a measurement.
{"material": "amorphous Ga₂₉Sn₂₈In₂₂Zn₂₁ oxide", "family": "amorphous oxide semiconductors", "design": {"base": "Zn", "second": "Sn", "second_percent": 28, "third": "Ga", "third_percent": 29, "fourth": "In", "fourth_percent": 22}, "nominal_atomic_percent": {"Ga": 11.44, "In": 8.68, "O": 60.55, "Sn": 11.05, "Zn": 8.28}, "method": "One cell of this glass, which learned potentials quenched from the melt and DFT then relaxed. One cell's values scatter about the glass's. Springs kept the hot anions from pairing. So fast a quench leaves more disorder than a real glass has, and the composition may really crystallise or unmix. VASP then calculated the cells in r²SCAN+rVV10 at one k-point, without spin. A cell counts as relaxed if no force is over 0.15 eV/Å. A learned potential proposes how the ions follow a strain or a field, and directions in which it slides are pinned. That can leave one cell's modulus a fifth too high. The moduli are Voigt's averages, an upper bound. Neighbours are counted within 1.32 times the cation's usual distance to its three nearest anions, and their means are over the cations. The mean bond length averages each kind of bond's median. The formation energy is from the elements' crystals and molecules, whose runs had their own cutoff and k-meshes, with no correction. The electrons' responses are plain r²SCAN's. The spectrum is of independent electrons on a finer mesh, with the empty bands raised by HSE06's shift. Tauc's line is fitted where α is 30,000 to 200,000 per cm, and no gap is given where it ends well below the cells' lowest transitions. The index is at 633 nm, from ε∞ in a finite field, with that spectrum's dispersion.", "check_against_measurements": {"summary": "Against measurements on dense films and bulk glasses of oxides and oxynitrides, this method's mean error, and its root-mean-square error in a change, were: density 1% low and 5% (45 cases); Young's modulus 18% low and 21% (29 cases); index 1% high and 3% (34 cases); dielectric constant κ 3% low and 37% (76 cases); Tauc gap 13% low and 23% (31 cases, and 1 with no value). Over amorphous materials of all sorts, they were 1% high and 2% for 50 bond lengths, and 1% high and 13% for 53 coordination numbers. No formation energy or thermal conductivity was compared.", "properties": {"density": {"bar": "met", "least_change_taken_as_resolved": "12%"}, "Young's modulus": {"bar": "missed, with an error in a change of 21% (23% among films), against a bar of 11% and 64% for predicting no change", "least_change_taken_as_resolved": "26%"}, "refractive index": {"bar": "missed, with an error in a change of 4.1% among films, against a bar of 3.5% and 19% for predicting no change", "least_change_taken_as_resolved": "7%"}, "dielectric constant κ": {"bar": "missed, with an error in a change of 37% (45% among films), against a bar of 15% and 90% for predicting no change", "least_change_taken_as_resolved": "57%"}, "mean bond length": {"bar": "missed, with an error in a change of 2.7% among films, against a bar of 2% and 22% for predicting no change", "least_change_taken_as_resolved": "4%"}, "mean coordination number": {"bar": "missed, with an error in a change of 13% (15% among films), against a bar of 10% and 69% for predicting no change", "least_change_taken_as_resolved": "17%"}}}, "atoms_in_the_cell": {"Ga": 12, "In": 8, "O": 60, "Sn": 11, "Zn": 8}, "density_g_per_cm3": 6.127, "youngs_modulus_gpa": 126.64, "mean_coordination": 5.154, "mean_bond_length_angstrom": 2.029, "formation_energy_ev_per_atom": -1.822, "bulk_modulus_gpa": 116.828, "shear_modulus_gpa": 47.994, "failures": [], "structure_from_the_learned_potential": {"cubic_cell_side_angstrom": 10.741, "positions_angstrom": {"Ga": [[2.535, 10.628, 0.755], [0.637, 7.136, 3.834], [3.099, 2.88, 0.905], [7.917, 10.502, 1.705], [6.49, 7.591, 4.629], [4.521, 9.465, 9.422], [7.012, 5.958, 7.469], [1.596, 4.356, 3.364], [6.135, 2.879, 6.348], [3.022, 1.37, 3.823], [10.658, 8.515, 1.204], [2.333, 5.81, 0.406]], "In": [[9.37, 5.249, 5.279], [9.898, 8.224, 6.749], [3.693, 4.432, 8.372], [8.422, 3.589, 0.188], [1.425, 8.592, 9.224], [8.391, 0.313, 5.385], [9.953, 6.094, 9.897], [6.085, 1.89, 10.226]], "O": [[5.024, 7.695, 3.408], [2.09, 2.942, 4.474], [10.27, 1.548, 4.318], [0.162, 6.728, 5.528], [3.983, 9.502, 0.872], [8.269, 3.564, 4.856], [2.963, 5.78, 6.925], [5.284, 5.873, 8.49], [6.667, 1.06, 6.33], [5.585, 3.237, 4.597], [4.695, 0.555, 4.231], [9.158, 5.359, 0.996], [2.171, 4.318, 1.588], [8.428, 6.703, 6.444], [3.668, 0.277, 6.81], [5.498, 8.943, 7.675], [4.019, 6.454, 0.608], [7.251, 3.385, 2.381], [10.704, 4.049, 6.572], [1.954, 0.392, 2.603], [0.956, 7.038, 0.259], [6.391, 0.875, 1.315], [4.018, 2.773, 10.013], [3.357, 7.987, 8.897], [9.875, 4.059, 9.355], [4.045, 2.281, 2.374], [5.89, 8.489, 10.271], [0.714, 9.481, 7.489], [10.714, 1.21, 9.574], [8.237, 10.376, 10.469], [0.965, 9.665, 0.273], [9.58, 2.3, 1.362], [1.529, 8.725, 3.663], [7.645, 6.321, 3.806], [7.942, 2.099, 9.162], [2.849, 10.509, 9.484], [9.815, 9.592, 5.059], [3.639, 8.58, 5.758], [4.649, 2.855, 7.453], [9.168, 7.926, 0.185], [2.045, 4.686, 9.646], [10.475, 4.42, 3.533], [2.132, 6.106, 3.607], [5.289, 0.445, 9.067], [1.883, 2.408, 7.747], [7.81, 0.926, 3.431], [7.267, 4.132, 7.167], [6.845, 9.321, 5.138], [7.245, 8.787, 2.066], [0.187, 6.98, 8.296], [10.043, 7.513, 2.654], [1.663, 0.519, 5.209], [7.861, 6.64, 9.057], [8.577, 9.501, 7.978], [6.473, 6.412, 1.236], [6.465, 3.893, 10.447], [5.791, 6.555, 6.021], [1.873, 1.655, 0.398], [9.604, 1.466, 6.927], [9.911, 10.239, 2.063]], "Sn": [[0.735, 2.224, 5.997], [5.935, 1.838, 3.069], [9.114, 2.817, 3.208], [0.408, 10.427, 3.762], [5.3, 10.243, 6.03], [3.545, 1.377, 8.439], [8.248, 6.901, 1.906], [7.725, 8.579, 9.596], [9.111, 0.554, 8.765], [5.215, 8.006, 1.433], [4.297, 7.294, 7.239]], "Zn": [[1.073, 5.692, 7.067], [6.728, 4.601, 3.869], [2.21, 9.796, 6.408], [3.252, 7.704, 4.06], [8.94, 3.342, 7.746], [0.019, 0.908, 0.738], [0.839, 2.99, 9.403], [5.668, 5.618, 10.426]]}}, "structure_relaxed_by_dft": {"cubic_cell_side_angstrom": 10.719, "positions_angstrom": {"Ga": [[2.531, 10.626, 0.756], [0.631, 7.108, 3.834], [3.096, 2.88, 0.906], [7.905, 10.481, 1.702], [6.504, 7.566, 4.64], [4.509, 9.442, 9.429], [6.985, 5.958, 7.454], [1.603, 4.346, 3.368], [6.146, 2.878, 6.325], [3.026, 1.359, 3.841], [10.636, 8.495, 1.209], [2.324, 5.809, 0.407]], "In": [[9.318, 5.242, 5.269], [9.877, 8.211, 6.726], [3.673, 4.416, 8.34], [8.405, 3.584, 0.184], [1.409, 8.592, 9.206], [8.377, 0.301, 5.367], [9.94, 6.079, 9.885], [6.076, 1.89, 10.191]], "O": [[5.026, 7.686, 3.416], [2.1, 2.943, 4.492], [10.263, 1.547, 4.293], [0.156, 6.703, 5.532], [3.984, 9.485, 0.861], [8.24, 3.538, 4.844], [2.945, 5.77, 6.902], [5.261, 5.865, 8.478], [6.669, 1.054, 6.329], [5.565, 3.225, 4.577], [4.705, 0.537, 4.227], [9.146, 5.343, 1.006], [2.159, 4.316, 1.584], [8.373, 6.735, 6.393], [3.665, 0.279, 6.791], [5.51, 8.907, 7.67], [4.008, 6.457, 0.618], [7.233, 3.371, 2.358], [10.663, 4.043, 6.558], [1.967, 0.392, 2.595], [0.943, 7.032, 0.271], [6.368, 0.861, 1.301], [4.005, 2.768, 9.99], [3.332, 7.98, 8.872], [9.868, 4.051, 9.35], [4.038, 2.274, 2.375], [5.886, 8.449, 10.263], [0.689, 9.49, 7.481], [10.707, 1.183, 9.529], [8.225, 10.357, 10.436], [0.965, 9.652, 0.277], [9.553, 2.284, 1.349], [1.523, 8.703, 3.641], [7.643, 6.292, 3.799], [7.926, 2.096, 9.124], [2.837, 10.505, 9.472], [9.801, 9.562, 5.034], [3.631, 8.567, 5.753], [4.663, 2.85, 7.444], [9.139, 7.913, 0.181], [2.031, 4.697, 9.614], [10.452, 4.412, 3.531], [2.145, 6.095, 3.611], [5.288, 0.432, 9.045], [1.891, 2.426, 7.727], [7.799, 0.918, 3.419], [7.274, 4.139, 7.146], [6.849, 9.306, 5.131], [7.226, 8.762, 2.067], [0.174, 6.982, 8.283], [10.01, 7.495, 2.66], [1.667, 0.514, 5.2], [7.858, 6.626, 9.027], [8.548, 9.483, 7.937], [6.45, 6.372, 1.259], [6.453, 3.891, 10.408], [5.755, 6.525, 6.002], [1.84, 1.679, 0.396], [9.596, 1.457, 6.892], [9.883, 10.218, 2.059]], "Sn": [[0.731, 2.22, 5.991], [5.925, 1.825, 3.054], [9.098, 2.809, 3.196], [0.414, 10.408, 3.746], [5.303, 10.216, 6.032], [3.543, 1.377, 8.417], [8.228, 6.884, 1.899], [7.705, 8.564, 9.556], [9.092, 0.552, 8.727], [5.217, 7.992, 1.447], [4.278, 7.276, 7.23]], "Zn": [[1.058, 5.673, 7.075], [6.689, 4.594, 3.827], [2.199, 9.77, 6.405], [3.247, 7.685, 4.058], [8.944, 3.345, 7.734], [0.002, 0.887, 0.717], [0.852, 2.974, 9.415], [5.638, 5.602, 10.416]]}}, "run_times": ["melt and quench on the learned potential PET-MAD-S 1.6 (with VASP's single points, to correct its pressure), 6 runs (99 to 101 atoms): 2,369 to 5,048 s each on 16 vCPUs (AMD EPYC, Intel Xeon).", "r²SCAN+rVV10 relaxation in VASP, 6 runs (99 to 101 atoms): 781 to 4,164 s each on 16 vCPUs (AMD EPYC, Intel Xeon).", "r²SCAN response to a field in VASP, 4 runs (99 to 101 atoms): 1,846 to 6,160 s each on 16 vCPUs (AMD EPYC, Intel Xeon).", "r²SCAN+rVV10 force constants in VASP, 4 runs (99 to 101 atoms): 1,375 to 3,847 s each on 16 vCPUs (AMD EPYC, Intel Xeon).", "r²SCAN+rVV10 elastic constants in VASP, 6 runs (99 to 101 atoms): 2,509 to 9,069 s each on 16 vCPUs (AMD EPYC, Intel Xeon).", "HSE06 levels in VASP, 4 runs (99 to 101 atoms): 250 to 326 s each on 16 vCPUs (AMD EPYC, Intel Xeon).", "r²SCAN optical spectrum in VASP, 4 runs (99 to 101 atoms): 1,388 to 2,872 s each on 16 vCPUs (AMD EPYC, Intel Xeon)."]}